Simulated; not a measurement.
{"formula": "Li2SnBr6", "space_group": "R-3", "property": "spin–orbit splittings at the band edges", "method": {"name": "r²SCAN with spin–orbit coupling", "program": "dft", "known_error": "In our tests on 11 semiconductors with no atom heavier than tellurium, r²SCAN's split-off energies were typically 5% under the measured ones (in Carrier and Wei, arXiv:cond-mat/0403409), while its gaps are usually too narrow, and its spin splittings have had only one test against measurement (Sakano et al., arXiv:1205.3005)."}, "notes": ["The bands, and so the gap, were made self-consistent with spin–orbit coupling, with no atom moved.", "The crystal has an inversion, which with time reversal keeps every level twofold, so no band's spins are split.", "The remaining notes are on the crystal's structure and ground state.", "The gap of a halide in r²SCAN+rVV10 is typically 25 to 35% too narrow, by our tests.", "With spin–orbit coupling a gap in r²SCAN+rVV10 is usually too narrow, so it needn't be nearer the real one than the gap without."], "caution": "Some of these results are doubtful; see the notes after them.", "structure": {"cell": {"a": 6.655, "c": 18.69}, "sites": [["Li", "6c", 0, 0, 0.3324], ["Sn", "3a", 0, 0, 0], ["Br", "18f", 0.0031, 0.3241, 0.0809]], "relaxed_in": "r²SCAN+rVV10", "starting_structure": "a calculated one, made by putting other elements into a structure from the Materials Project or the Crystallography Open Database and relaxing it with the learned potential PET-OMat"}, "values": {"r²SCAN_gap_without_the_coupling_eV": 2.51, "r²SCAN_gap_with_the_coupling_eV": 2.4, "valence_top_at": "Γ", "conduction_bottom_at": "Γ", "valence_spin_splitting_meV": 0, "valence_spin_splitting_coefficient_α_eV_Å": 0, "conduction_spin_splitting_meV": 0, "conduction_spin_splitting_coefficient_α_eV_Å": 0}, "ground_state": {"method": "r²SCAN+rVV10", "program": "dft", "energy_above_hull_meV_per_atom": 0, "magnetic_order": "none"}, "notes_on_the_results": {"notes": ["Without the coupling, the valence edge at Γ has three levels within 145 meV. With it, the second pair of levels there lies 109 meV lower than the first, and the third 234 meV lower. The closest fit to one threefold level has a split-off energy of 148 meV. That doesn't count as a value, since without the coupling another level lies only 91 meV beyond them, and may be among those pairs.", "Without the coupling, the conduction edge isn't a threefold level that lies clear of the other bands, so it gets no split-off energy."]}, "run_times": {"this_property": ["r²SCAN single point, 2 runs (9 atoms): 6 s (50 k-points) and 19 s (196 k-points) on 4 vCPUs (Intel Xeon).", "r²SCAN single point with band energies, 2 runs (9 atoms, 50 k-points): 12 s (bands at 18 k-points) and 22 s (bands at 63 k-points) on 4 vCPUs (Intel Xeon).", "r²SCAN+SOC single point with band energies (9 atoms, 50 k-points, with a search for the band edges over many further k-points): 5 s on 16 vCPUs (AMD EPYC).", "Together these used 5.3 vCPU-minutes."]}}